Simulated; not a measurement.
{"formula": "Mn2Al3", "space_group": "P-1", "property": "relaxed structure and formation energy", "method": {"name": "r²SCAN", "program": "dft", "known_error": "On magnetic metals in our tests, it missed measured formation enthalpies by 0.08 eV per atom and volumes by 2% on average. Its competing phases and elements may have used any of our builds. Put on one zero, their energies agreed within 0.13 meV per atom in nine of ten, but about one magnetic run in fifty ended in another state."}, "notes": ["A learned potential took the relaxation's first steps, and DFT finished it. No distortion of lower symmetry was looked for, except any that an order of spins or orbitals brings, so the crystal may be unstable against one.", "The hull is built from a list of measured and predicted phases of these elements, in the same method. Most of those were relaxed by a learned potential and then loosely by DFT, which in a few left the potential's cell as it was.", "In our tests the cohesive energies of 22 transition metals missed by 0.4 eV per atom on average, and a compound carries its elements' errors in proportion.", "The states at the Fermi level are averaged over about 0.1 eV.", "A label such as Mn1 counts that element's sites, in the structure's order.", "The formation energy is relative to antiferromagnetic δ-Mn (lower in r²SCAN than its usual form) and fcc Al.", "r²SCAN can give a metal moments that are too large, or that the real one lacks, and can choose the wrong order.", "r²SCAN's large moments on Mn made several metals' volumes over 5% too large in our tests."], "caution": "Some of these results are doubtful; see the notes after them.", "structure": {"cell": {"a": 4.748, "b": 4.77, "c": 7.096, "alpha": 82.78, "beta": 71.03, "gamma": 68.47}, "sites": [["Mn", "2i", 0.0457, 0.2525, 0.4056], ["Mn", "2i", 0.3379, 0.7562, 0.8094], ["Al", "2i", 0.1445, 0.7518, 0.208], ["Al", "2i", 0.2472, 0.2523, 0.0071], ["Al", "2i", 0.4561, 0.2493, 0.5936]], "relaxed_in": "r²SCAN", "before_relaxation": {"source": "a calculated one from the Alexandria database", "space_group": "Fdd2", "cell": {"a": 8.959, "b": 12.822, "c": 4.796}, "sites": [["Mn", "16b", 0.0225, 0.1967, 0], ["Al", "8a", 0, 0, 0.035], ["Al", "16b", 0.0388, 0.1052, 0.5258]]}}, "values": {"formation_energy_eV_per_atom": -0.26, "energy_above_hull_meV_per_atom": 31, "cohesive_energy_eV_per_atom": 3.71, "band_gap_eV": 0.0, "states_at_fermi_level_per_eV_per_atom": 0.42, "unenhanced_sommerfeld_coefficient_mJ_per_K2_per_mol_of_atoms": 0.99, "density_g_per_cm3": 4.48, "volume_Å3_per_atom": 14.14, "magnetic_order": "antiferromagnetic", "kind_of_order_is_decided_in_this_method": true, "net_moment_μB_per_formula_unit": 0.0, "dimensions_of_bonding": 3, "is_polar": false, "nearest_neighbours_Å": {"Mn–Al": 2.59, "Al–Al": 2.67}, "neighbours": {"Mn1": "8 Al at 2.59 to 2.74 Å and 4 Mn at 2.69 to 2.81 Å [cuboctahedron]", "Mn2": "10 Al at 2.63 to 2.81 Å and 2 Mn at 2.74 and 2.81 Å [cuboctahedron]", "Al1": "6 Mn at 2.59 to 2.74 Å and 6 Al at 2.70 to 2.79 Å [cuboctahedron]", "Al2": "7 Al at 2.67 to 2.79 Å and 5 Mn (2 at 2.67, 1 at 2.68 and 2 at 2.73 Å) [cuboctahedron]", "Al3": "7 Mn at 2.68 to 2.81 Å and 5 Al at 2.69 to 2.78 Å [cuboctahedron]"}, "lowest_mixture_of_other_formulas": [{"formula": "Mn3Al5", "space_group": "I4/mmm", "share_of_atoms": 0.8, "formation_energy_eV_per_atom": -0.283, "structure_is_from": "Alexandria"}, {"formula": "MnAl", "space_group": "P4/mmm", "share_of_atoms": 0.2, "formation_energy_eV_per_atom": -0.324, "structure_is_from": "the Materials Project"}], "energy_above_that_mixture_meV_per_atom": 31}, "measured": ["Measured on Mn2Al3 (phase not stated): band gap 0 eV (metallic, no gap).", "Measured on Mn2Al3 (phase not stated): formation enthalpy -15.3 kcal/mol (298 K).", "Measured on Mn2Al3 (phase not stated): formation enthalpy -15.3 kcal/mol, or -0.133 eV/atom (298 K)."], "notes_on_the_results": {"notes": ["The crystal's relaxation began in space group Fdd2 with 10 atoms in the primitive cell, and didn't keep that symmetry.", "Another structure of this formula, one built by analogy with a form of Ni₂Al₃, in space group P-3m1, lies 71 meV per atom above the crystal.", "Against the structure on which the magnetic orders were first compared, the lowest one's relaxation strains the crystal by up to 7.5% and shifts atoms by up to 0.34 Å."]}, "run_times": {"relaxation_and_ground_state": ["The learned potential PET-OMat, first guess at the structure, which DFT may not use (10 atoms): 11 s on 4 vCPUs (AMD EPYC).", "r²SCAN single point, 6 runs (10 atoms): from 12 s (75 k-points, spin-polarised) to 23 s (324 k-points, spin-polarised, light settings) on 4 vCPUs (AMD EPYC), summing to 1.8 min.", "r²SCAN single point, 28 runs (spin-polarised): from 6 s (10 atoms, 384 k-points, light settings) to 49 s (20 atoms, 315 k-points) on 16 vCPUs (AMD EPYC), summing to 7.9 min.", "r²SCAN relaxation, 13 runs (spin-polarised): from 9 s (10 atoms, 324 k-points, 7 steps) to 2.2 min (20 atoms, 140 k-points, 11 steps) on 16 vCPUs (AMD EPYC), summing to 9.6 min.", "r²SCAN single point with band energies (20 atoms, 315 k-points, bands at 388 k-points, spin-polarised): 67 s on 16 vCPUs (AMD EPYC).", "Together these used 5.1 vCPU-hours."]}}